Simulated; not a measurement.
{"formula": "InIBr2", "space_group": "P-1", "property": "band gap", "method": {"name": "HSE06, without phonons or spin–orbit coupling, but for the values that name the coupling", "program": "dft", "known_error": "In our tests on 31 oxides and halides of Zn, Cd, Ga, In, Ge, Sn or Sb, HSE06's gap was nearly always narrower than the measured one, by 0.55 eV on average."}, "notes": ["The change that spin–orbit coupling makes to the gap is from HSE06 made self-consistent with it.", "Coordinates of k are in the reciprocal axes of the conventional cell."], "structure": {"cell": {"a": 6.757, "b": 6.998, "c": 7.004, "alpha": 70.41, "beta": 80.72, "gamma": 61.14}, "sites": [["In", "2i", 0.1677, 0.1655, -0.0024], ["I", "2i", 0.169, 0.4121, 0.255], ["Br", "2i", 0.1486, 0.9341, 0.7651], ["Br", "2i", 0.493, 0.7785, 0.2369]], "relaxed_in": "r²SCAN+rVV10", "starting_structure": "a calculated one from the Alexandria database"}, "values": {"band_gap_eV": 2.88, "gap_type": "indirect", "valence_top_at": "zone-boundary point k = (0.5, 0, 0)", "conduction_bottom_at": "zone-boundary point k = (0.5, 0.5, 0.5)", "least_direct_gap_eV": 3.03, "least_direct_gap_at": "zone-boundary point k = (0.5, 0, 0)", "band_gap_with_spin_orbit_eV": 2.77, "least_direct_gap_with_spin_orbit_eV": 2.92}, "ground_state": {"method": "r²SCAN+rVV10", "program": "dft", "energy_above_hull_meV_per_atom": 5, "band_gap_eV": 2.26, "band_gap_with_spin_orbit_eV": 2.18, "magnetic_order": "none"}, "run_times": {"this_property": ["HSE06 single point with band energies, 2 runs (8 atoms): 10 s (48 k-points, bands at 4 k-points) and 12 s (18 k-points, bands at 2 k-points) on 16 vCPUs.", "HSE06+SOC single point with band energies (8 atoms, 18 k-points, bands at 2 k-points): 32 s on 16 vCPUs (AMD EPYC).", "Together these used 14 vCPU-minutes."]}}